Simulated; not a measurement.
{"formula": "SrB2S4", "space_group": "P2_1/c", "property": "point defect", "of": {"defect": "N on S's site", "site": ["S", "4e", 0.4724, 0.1957, 0.0609]}, "method": {"name": "r²SCAN supercell at one k-point, searched from several starting structures in PBEsol, corrected for its size, and set against HSE06's band edges", "program": "VASP 6.6.1, with our DFT code for the band edges and the permittivity, and pydefect 0.10.1 for the correction", "known_error": "Twenty-four acceptors' levels were 0.26 eV from measured ones on average, and mostly too deep, and localised holes were up to 0.8 eV too deep; formation energies were 0.5 eV off for Schottky and Frenkel pairs, nearly all in halides, and a like calculation of neutral oxygen vacancies was 0.8 eV off."}, "notes": ["The remaining notes are on the crystal's structure and ground state.", "The gap in r²SCAN is typically 20 to 30% too narrow, by our tests."], "caution": "Some of these results are doubtful; see the notes after them.", "values": {"host_band_gap_eV": 3.83, "stable_charges": [1, 0, -1], "transition_levels": [{"charges": "+1/0", "above_valence_band_eV": null, "below_conduction_band_eV": null}, {"charges": "0/-1", "above_valence_band_eV": 0.78, "below_conduction_band_eV": 3.04, "kind": "hole localised at the defect"}], "formation_energy_with_fermi_level_at_valence_band_top_eV": {"+1": 2.44, "0": 2.58, "-1": 3.36}, "formation_energy_with_fermi_level_in_mid_gap_eV": 1.45, "growth_for_these_energies": {"favours_the_defect": "most", "chemical_potentials_from_elements_at_0_K_eV": {"N": -1.52, "S": -0.07}, "in_equilibrium_with": ["solid Sr₃B₂S₆ from the Materials Project", "solid BN from the Materials Project", "solid BS₂"]}, "unpaired_electrons": {"+1": 0, "0": 1, "-1": 0}, "capture_of_a_carrier": {"charge_before": 0, "captures": "electron", "zero_phonon_line_eV": 3.04, "relaxation_energy_eV": 1.07, "mean_phonon_energy_meV": 55, "huang_rhys_factor": null, "classical_barrier_to_nonradiative_capture_eV": 0.9, "emission_peak_if_radiative_eV": 1.97, "emission_width_at_300_K_eV": 0.64}}, "structure": {"cell": {"a": 6.512, "b": 14.204, "c": 6.12, "beta": 109.98}, "sites": [["Sr", "4e", 0.1889, 0.1032, 0.3043], ["B", "4e", 0.2709, 0.7278, 0.8202], ["B", "4e", 0.4657, 0.5839, 0.5689], ["S", "4e", 0.0857, 0.7389, 0.0062], ["S", "4e", 0.2673, 0.0075, 0.8563], ["S", "4e", 0.3708, 0.5998, 0.8301], ["S", "4e", 0.4724, 0.1957, 0.0609]], "relaxed_in": "r²SCAN", "starting_structure": "a measured one from the Crystallography Open Database"}, "ground_state": {"method": "r²SCAN", "program": "our DFT code", "energy_above_hull_meV_per_atom": 0, "magnetic_order": "none"}, "notes_on_the_results": {"notes": ["Charges from +1 to −1 were calculated, in a supercell of 84 atoms whose images lie 10.3 Å apart. There, at one mean-value k-point, away from Γ, VASP relaxed eleven defect structures with PBEsol, and then, with r²SCAN, the best at each charge that the defect held. A relaxation stops, often at its first step in the second functional, once it is predicted to gain under 4 meV more in the first or 8 meV in the second, and that gain is counted. One that runs out of steps may have up to 50 meV left. The size correction (after Kumagai and Oba) uses a static permittivity of 8.4 to 10.9 by axis. Of three sites it is on the one that is lowest at a charge of −1, by 0.23 and 0.89 eV in PBEsol. Its other charges were started only there, and on another site its levels may differ. Of the four sites that S has, only three were calculated.", "Aligned by the mean electrostatic potential, HSE06's valence-band top lies 0.42 eV below r²SCAN's, and its conduction-band bottom 0.27 eV above r²SCAN's, whose gap is 3.13 eV with the supercell's settings. Unless it is said below, a deep level stays put while those edges move, so its depth changes by that edge's shift.", "The level (+1/0) isn't settled, since if the localised hole comes out too deep, it comes out too near the valence band. The crossing (+1/−1) doesn't depend on that, and lies 0.46 eV above the valence-band top. At the level (0/−1) the hole is localised on a single N (one with 2 B and 1 Sr neighbours). Its energy is taken from the orbital that it empties, in the distorted cell with that orbital filled, since r²SCAN would spread it out, and moves with the valence-band top from r²SCAN to HSE06.", "At a charge of −1, it has 2 B at 1.36 to 1.46 Å, where S had 2 B at 1.88 to 1.92 Å, and lies 0.3 Å off the site. At a charge of +1, it has 2 B at 1.47 to 1.52 Å and 1 S at 1.76 Å, where S had 2 B at 1.88 to 1.92 Å, and lies 1.0 Å off the site, and one S atom has moved 0.7 Å towards the defect's site. At a charge of 0 the defect has the localised hole. 60% of its orbital is on one N, with 22% in all on two S nearby. The N's 2 bonds to B, of 1.36 to 1.46 Å, lengthen by between 0.01 and 0.09 Å, and its bond to Sr, of 2.62 Å, lengthens by 0.16 Å. A bond forms between one B and one S, which close from 3.07 to 2.01 Å.", "At a charge of 0 the defect can capture an electron from the conduction-band bottom, which frees 3.04 eV. The atoms then move, by 5.3 amu^½ Å in mass-weighted distance, and give 1.07 eV to phonons, so the emission peaks at 1.97 eV. Of that relaxation, 0.18 eV is the correction for the cell's size, mostly for the ions' polarisation beyond it. The motion and its forces are only those within the cell. By the forces that set off that motion, the phonons' mean energy is 55 meV, and so the Huang–Rhys factor is 20. That makes the band 0.57 eV wide at half its height in the cold, and 0.64 eV at 300 K. The two states' parabolas cross 0.90 eV up, which is the classical barrier to capture without light. Any error in HSE06's gap passes into these energies. Stiff modes rule the phonons' mean energy, and far softer ones the atoms' motion, so that Huang–Rhys factor can't be trusted. The electron is taken from its band's edge, though by this method it first traps itself in this crystal, by 0.72 eV, which would lower the zero-phonon line by as much. In our tests in GaN, this method's emission peaks were 0.15 to 0.9 eV too low.", "These numbers aren't settled, and are only for information. Counted from the valence-band top, the runs put the level (+1/0) at 0.13 eV.", "N₂ is taken as no richer than at 1000 K and 1 bar, and all else is at 0 K. With the Fermi level less than 0.47 eV below the conduction-band bottom its energy is below zero, so it would form until it had pushed the Fermi level back.", "Only the nearest neighbours are listed, so longer bonds may be left out. HSE06 often makes so wide a gap too narrow, by a few tenths of an eV or, in the widest, by over 2 eV, so levels may lie further from one edge or both than is given, and one just inside the true gap may be missed. The edges' error also passes into the formation energies of charged states, and of those with a shallow or localised carrier."]}, "run_times": {"this_property": ["Our DFT code, r²SCAN single point (28 atoms, 20 k-points): 17 s on 4 vCPUs (AMD EPYC).", "Our DFT code, HSE06 single point with band energies (28 atoms, 12 k-points, bands at 1 k-point): 1.8 min on 16 vCPUs (AMD EPYC).", "Our DFT code, r²SCAN single point with band energies (28 atoms, 40 k-points, bands at 4 k-points): 12 s on 16 vCPUs (AMD EPYC).", "Our DFT code, r²SCAN DFPT Γ-point phonons, permittivity and Born charges with their ground state (28 atoms, 20 k-points, 80-point k-mesh for the density and further k-points of its own for the field's response): 2.5 min on 16 vCPUs (AMD EPYC).", "pydefect, finite-size charge corrections, 19 runs: 2 to 7 s each on 4 vCPUs (AMD EPYC), summing to 74 s.", "Its runs, timed or not, include those on the perfect crystal, and any on an element, but not those behind its hull of competing phases."]}}